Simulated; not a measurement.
{"formula": "CeMgZn2", "space_group": "Fm-3m", "property": "a calculation that gave no result", "of": {"calculation": "small strains"}, "method": {"name": "small strains, for the crystal as relaxed in r²SCAN", "program": "The DFT code for the ground state"}, "notes": ["The remaining notes are on the crystal's structure and ground state.", "r²SCAN leaves the 4f electron of trivalent Ce at the Fermi level, which can make an insulator a metal. A partly filled 4f shell has several states in r²SCAN, and a calculation can end in one that is up to 0.1 eV per atom above the lowest.", "r²SCAN can give a metal moments that are too large, or that the real one lacks, and can choose the wrong order."], "caution": "The crystal's structure or ground state is in some doubt; see the notes after the results.", "structure": {"cell": {"a": 6.962}, "sites": [["Ce", "4a", 0, 0, 0], ["Mg", "4b", 0.5, 0.5, 0.5], ["Zn", "8c", 0.25, 0.25, 0.25]], "relaxed_in": "r²SCAN", "starting_structure": "a measured one from the Crystallography Open Database"}, "ground_state": {"method": "r²SCAN", "program": "dft", "energy_above_hull_meV_per_atom": 0, "magnetic_order": "ferromagnetic", "kind_of_order_is_decided_in_this_method": false}, "notes_on_the_results": {"notes": ["A strained cell's electrons did not reach self-consistency.", "The remaining notes are on the crystal's structure and ground state.", "The magnetic order is undecided, since an order that lay near or below parallel spins in rougher runs has no final run on this structure."]}, "run_times": {"this_calculation": ["r²SCAN relaxation in a fixed cell for the elastic constants, with its SCF unconverged, 4 runs (16 atoms, 10×10×10 k-mesh, spin-polarised): 16 to 31 min each on 16 vCPUs (AMD EPYC), summing to 95 min."]}}